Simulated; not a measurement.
{"formula": "CdSnAs2", "space_group": "I-42d", "property": "sound speeds, the Debye temperature, and rough estimates of the thermal conductivity", "method": {"name": "Christoffel's equation for sound, starting from the crystal as relaxed in r²SCAN", "program": "VASP 6.6.1", "run_in": "r²SCAN", "by_quantity": ["Debye temperature, longitudinal speed of sound, transverse speed of sound: r²SCAN, from the elastic constants"], "in_general": "The elastic constants, from strained cells in the ground state's own method, give the speeds and the Debye temperature. Cahill's model gives the conductivity of a glass, and Slack's formula a rough one for the crystal, with no scattering calculated and the anharmonicity guessed from Poisson's ratio. In our test on 51 measured crystals, with r²SCAN's elastic constants, Slack's was typically off by a factor of 2.6, either way. The ground state's own program gives the stresses. Our own scripts fit the elastic constants to them, and apply the published formulas."}, "structure": {"cell": {"a": 6.147, "c": 12.026}, "sites": [["Cd", "4a", 0, 0, 0], ["Sn", "4b", 0, 0, 0.5], ["As", "8d", 0.254, 0.25, 0.125]], "relaxed_in": "r²SCAN", "starting_structure": "a calculated one from the Materials Project"}, "values": {"longitudinal_sound_speed_of_a_polycrystal_in_km/s": 4.01, "shear_sound_speed_of_a_polycrystal_in_km/s": 2.15, "Debye_mean_of_the_sound_speeds_in_km/s": 2.38, "highest_sound_speed_in_any_direction_in_km/s": 4.27, "lowest_sound_speed_in_any_direction_in_km/s": 1.7, "acoustic_impedance_of_a_polycrystal_in_MRayl": 22.3, "Debye_temperature_from_the_elastic_constants_in_K": 232, "least_lattice_thermal_conductivity_at_300_K_by_Cahill's_model_in_W/(m_K)": 0.48, "lattice_thermal_conductivity_at_300_K_by_Slack's_formula_in_W/(m_K)": 3.1}, "notes_on_the_results": {"notes": ["Sound, from the elastic constants by VASP's r²SCAN: in a polycrystal 4.01 km/s lengthwise and 2.15 in shear, from a bulk modulus of 55.1 GPa, a shear modulus of 25.8 GPa and a density of 5.57 g/cm³. Its acoustic impedance is 22.3 MRayl.", "The three waves' speeds in km/s are 3.74, 2.51 and 2.47 along a; 3.68, 2.51 and 2.51 along c. Over all directions they range from 1.70 to 4.27.", "Debye temperature: 232 K, from a mean speed of 2.38 km/s, which is over the single crystal's directions and weights the slowest waves most.", "Cahill's model gives 0.48 W/(m K) at 300 K for the conductivity that its lattice would have as a glass, which is roughly the least that it could have.", "Slack's formula gives 3.1 W/(m K) at 300 K, for 8 atoms in the primitive cell and a Grüneisen parameter of 1.76, which is only guessed from Poisson's ratio, 0.30. No scattering of phonons was calculated."]}, "run_times": {"this_calculation": ["The learned potential PET-OMat, finite-difference Hessian to precondition DFT's relaxation, 4 runs (8 atoms): 7 to 8 s each on 4 vCPUs (AMD EPYC), summing to 30 s.", "VASP, r²SCAN relaxation in a fixed cell for the elastic constants, 4 runs (8 atoms, 11×11×11 k-mesh): from 9.1 min (2 steps) to 46 min (4 steps) on 32 vCPUs, summing to 93 min.", "Together these used 50 vCPU-hours."]}}